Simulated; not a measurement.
{"formula": "W4Cr2Al3C3", "space_group": "C2/c", "property": "orbital make-up of the electronic states", "method": {"name": "r²SCAN, with Löwdin's projections of the states", "program": "our DFT code", "known_error": "In our tests on 61 crystals, our DFT code and VASP agreed within 0.05 eV on a centre and 1 point on a share nine times in ten, but another choice of orbitals often changes a share by 10 to 60% of itself, and typically moves a centre by 0.1 eV, or by 0.3 for an early metal's d and 0.7 for a metal's p."}, "notes": ["Our DFT code projects the states on free atoms' orbitals, made orthogonal by Löwdin's method, and our own script averages over energy, so counts and shares are approximate.", "A shell's centre is the mean energy of the middle 80% of its filled states, over all its element's atoms, and its marks are the means around their 10% and 90% points. Its count includes its share of the bonds, so a formally empty shell has one too.", "Energies are from the Fermi level, and states are counted down to −17 eV. A shell may have gaps between its marks, so its centre is a mean and needn't be a level. Weight in a distant band can pull a mark far out, and the centre too.", "Densities of states are of both spins, and are converged to about 5%, except beside narrow peaks and in dips. Those at the Fermi level are averaged over about 0.1 eV, so beside a steep edge they take in its tail.", "The rest of the states lies in shells that aren't named, such as most elements' outer s, or in no orbital, as between the atoms. Most metals' empty p shells aren't projected on, so their neighbours' counts and shares take in part of that weight.", "These states are calculated without spin–orbit coupling, which would split W 5d.", "The remaining notes are on the crystal's structure and ground state.", "r²SCAN puts the magnetic metals Cr, Fe and Co too low in energy beside many of their compounds, so one that has been made can seem unstable, most of all where that element is among its competing phases.", "r²SCAN can give a metal moments that are too large, or that the real one lacks, and can choose the wrong order."], "structure": {"cell": {"a": 8.869, "b": 5.112, "c": 13.846, "beta": 102.54}, "sites": [["W", "8f", 0.1129, 0.0854, 0.0884], ["W", "8f", 0.221, 0.0836, 0.4115], ["Cr", "8f", 0.0525, 0.4166, 0.9085], ["Al", "4e", 0, 0.9154, 0.25], ["Al", "8f", 0.1652, 0.4193, 0.2502], ["C", "4c", 0.25, 0.25, 0], ["C", "8f", 0.0808, 0.2576, 0.5001]], "relaxed_in": "r²SCAN", "starting_structure": "a calculated one from the Open Quantum Materials Database"}, "values": {"filled_shells": {"W 5d": {"electrons_per_atom": 4.9, "centre_eV": -3.95, "lower_mark_eV": -8.6, "upper_mark_eV": -0.8}, "Cr 3d": {"electrons_per_atom": 5.1, "centre_eV": -2.48, "lower_mark_eV": -6.1, "upper_mark_eV": -0.5}, "Al 3p": {"electrons_per_atom": 2.2, "centre_eV": -4.06, "lower_mark_eV": -8.0, "upper_mark_eV": -1.7}, "C 2p": {"electrons_per_atom": 3.2, "centre_eV": -5.82, "lower_mark_eV": -7.8, "upper_mark_eV": -3.1}}, "states_at_the_fermi_level_per_eV_per_atom": 0.4, "mean_states_per_eV_per_atom_in_ranges_from_the_fermi_level": {"−1.5 to 0 eV": 0.45, "−0.3 to 0 eV": 0.39, "0 to 0.3 eV": 0.49, "0 to 1.5 eV": 0.55}, "shares_at_the_fermi_level_percent": {"W 5d": 55, "Cr 3d": 26, "Al 3p": 6, "C 2p": 6, "the rest": 7}, "states_at_the_fermi_level_per_eV_per_atom_of_its_element": {"W 5d": 0.66, "Cr 3d": 0.63, "Al 3p": 0.1, "C 2p": 0.092}}, "ground_state": {"method": "r²SCAN", "program": "our DFT code", "energy_above_hull_meV_per_atom": 134, "magnetic_order": "ferromagnetic"}, "notes_on_the_results": {"notes": ["Within 1.5 eV of the Fermi level the density of states, per eV and atom and averaged over about 0.1 eV, is highest (0.68) at +1.35 eV. Within 1.5 eV of the Fermi level it is lowest (0.36) at −1.30 eV."]}, "run_times": {"this_property": ["Our DFT code, r²SCAN single point with density of states (24 atoms, 8×8×8 k-mesh, 15×15×15 k-mesh for the density of states, spin-polarised): 17 min on 16 vCPUs (Intel Xeon)."]}}